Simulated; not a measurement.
{"formula": "Rb3Pt2O4", "space_group": "Cmcm", "property": "refractive index and optical absorption", "method": {"name": "r²SCAN by independent particles, moved to HSE06's gap, without excitons, local fields, phonons or spin–orbit coupling", "program": "dft", "known_error": "In our test on PbTe, whose gap spin–orbit coupling nearly closes, this method falsely made it a solar cell of 28% efficiency."}, "notes": ["Spin–orbit coupling, which is left out, may change the gap and this spectrum.", "The onsets share the error of HSE06's gap. We have no test on such magnets, and in our tests on 44 magnetic insulators of 3d metals HSE06 missed the measured gap by 0.7 eV on average.", "Coordinates of k are in the reciprocal axes of the conventional cell.", "The remaining notes are on the crystal's structure and ground state.", "The ground state's two gaps alone don't show whether spin–orbit coupling has inverted the bands.", "With spin–orbit coupling a gap in r²SCAN is usually too narrow, unless the bands are inverted, so it needn't be nearer the real one than the gap without.", "r²SCAN can choose the wrong magnetic order, or give one to a crystal that really has none."], "caution": "Some of these results are doubtful; see the notes after them.", "structure": {"cell": {"a": 6.24, "b": 9.782, "c": 11.692}, "sites": [["Rb", "4c", 0, 0.2827, 0.25], ["Rb", "8f", 0, 0.3516, 0.5707], ["Pt", "4a", 0, 0, 0], ["Pt", "4c", 0, 0.9245, 0.25], ["O", "16h", 0.2023, 0.0785, 0.6153]], "relaxed_in": "r²SCAN", "starting_structure": "a calculated one from the Open Quantum Materials Database"}, "values": {"refractive_index_at_long_wavelengths": 2.58, "electronic_permittivity": 6.67, "refractive_index_at_589_nm": 1.25, "refractive_index_at_589_nm_by_polarisation": {"along a": 2.14, "along b": 1.8, "along c": 0.02}, "birefringence_at_long_wavelengths": 1.512, "birefringence_at_589_nm": 2.114, "abbe_number": null, "onset_of_direct_absorption_at_1_per_μm_eV": 1.17, "onset_above_band_gap_eV": 0.04, "onset_of_direct_absorption_at_10_per_μm_eV": 1.17, "direct_absorption_at_589_nm_per_μm": 2.2, "efficiency_of_an_ideal_solar_cell_0.5_μm_thick_by_direct_absorption_percent": 28.5}, "ground_state": {"method": "r²SCAN", "program": "dft", "energy_above_hull_meV_per_atom": 0, "magnetic_order": "antiferromagnetic"}, "notes_on_the_results": {"notes": ["Spin–orbit coupling takes much of r²SCAN's gap, so this spectrum, which lacks it, may be far from the real one.", "Every transition is moved up by 0.79 eV, which makes the least direct gap 1.17 eV, as in HSE06. The band gap in HSE06 is 1.13 eV, and without phonons nothing is absorbed between the two.", "The transition across r²SCAN's least direct gap, at the zone-boundary point k = (0, 0, 0.5), is weak: its Kane energy 2|p|²/m is 0.13 eV, as a mean over polarisations (0.00 along a, 0.01 along b and 0.37 along c). No transition at that point up to 3.0 eV higher has a mean Kane energy of 1 eV. But absorption is strong just above that gap, so the transition across the least direct gap doesn't describe the edge.", "The polarisations' onsets lie close together: their spread, from where one reaches 1 per μm to where all do, is 0.01 eV.", "Up to 8 eV, the mean ε₂, smoothed by 0.1 eV, has peaks of 9.9 at 1.6 eV, 0.68 at 3.3 eV, 1.2 at 4.3 eV and 5.3 at 6.4 eV.", "Light of 589 nm lies above the direct gap, so the index there is the real part of a complex one, which we haven't tested and which can change fast with the wavelength. The mean index rises by 1.3778 from 656 to 486 nm, for an Abbe number of 0.2, which doesn't count, since the crystal absorbs at or near those wavelengths.", "Sunlight (AM1.5G) offers 43.3 mA/cm² above the band gap of 1.13 eV, of which a film 500 nm thick on a mirror, with no reflection at its front, absorbs 37.1. With only the radiative loss of a perfect absorber with that gap, a film's efficiency would be 28.5%. That is as uncertain as the absorption near the edge.", "The shift exceeds the gap that it corrects, so the strength of the absorption near the edge is uncertain. Where that absorption is strong, the index is uncertain too, even at long wavelengths. In a magnet one shift for all transitions is crude, and those within an ion's own shell, which colour many such crystals, are missing. If p, d or f levels of Pt form a band edge, spin–orbit coupling mixes them, which can brighten a weak or forbidden transition, though not one that parity forbids.", "HSE06 can hold up moments and open a false gap in a compound of a 4d or 5d metal that is really a metal, as many ruthenates and molybdates are.", "The remaining notes are on the crystal's structure and ground state.", "In r²SCAN, a gap as narrow as this crystal's is often half the real one, or less."]}, "run_times": {"this_property": ["HSE06 single point with band energies (18 atoms, 32 k-points, bands at 3 k-points, spin-polarised): 1.8 min on 16 vCPUs (Intel Xeon).", "r²SCAN single point with independent-particle optics (18 atoms, 120 k-points, 60-point k-mesh for the optics, 176 bands, k·p interpolation between the k-points, spin-polarised): 44 s on 16 vCPUs (AMD EPYC).", "r²SCAN single point with independent-particle optics (18 atoms, 120 k-points, 1 k-point for the optics, 42 empty bands, spin-polarised): 27 s on 16 vCPUs (AMD EPYC).", "Together these used 48 vCPU-minutes."]}}